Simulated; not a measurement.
{"formula": "Li3FeV(P2O7)2", "space_group": "P1", "property": "magnetic ground state among collinear orders", "method": {"name": "r²SCAN+U (U = 2.5 eV on Fe and 1 eV on V)", "program": "dft", "known_error": "On oxides and halides with a U in our tests, it told rightly whether a magnet has a net moment or is an antiferromagnet in 158 of 184, missed measured ordered moments by 0.3 μB on average, and gave an order to 10 of 11 that really have none. Its competing phases and elements may have used any of our builds. Put on one zero, their energies agreed within 0.13 meV per atom in nine of ten, but about one magnetic run in fifty ended in another state."}, "notes": ["The moments are spins alone, and a site's is that within a sphere whose radius is about 0.4 of its atom's shortest bond.", "A label such as O12 counts that element's sites, in the structure's order.", "In our tests on oxides, the gap in r²SCAN with a U missed measured ones by 0.5 eV on average, and was about as often too wide as too narrow."], "caution": "Some of these results are doubtful; see the notes after them.", "values": {"magnetic_order": "ferromagnetic", "kind_of_order_is_decided_in_this_method": false, "net_moment_μB_per_formula_unit": 6.0, "magnetisation_T": 0.26, "site_moments_μB": {"Fe": 3.41, "V": 1.56, "O12": 0.03}, "list_of_orders": [{"order": "parallel spins", "energy_meV_per_magnetic_atom": 0}, {"order": "spins opposed in none of the Fe–Fe pairs at 4.94 Å, all of the Fe–V pairs at 5.02 Å, all at 5.31 Å and none at 5.65 Å", "energy_meV_per_magnetic_atom": 0.1}, {"order": "spins opposed in all of the Fe–Fe pairs at 4.94 Å, all of the Fe–V pairs at 5.02 Å, all at 5.31 Å and all at 5.65 Å", "energy_meV_per_magnetic_atom": 0.2}, {"order": "Fe opposed to V (spins opposed in none of the Fe–Fe pairs at 4.94 Å, all of the Fe–V pairs at 5.02 Å, all at 5.31 Å and all at 5.65 Å)", "energy_meV_per_magnetic_atom": 0.9}]}, "structure": {"cell": {"a": 4.939, "b": 7.006, "c": 8.183, "alpha": 90.21, "beta": 90.53, "gamma": 108.82}, "sites": [["Li", "1a", 0, 0, 0], ["Li", "1a", 0.1211, 0.4341, 0.6909], ["Li", "1a", 0.6625, 0.6811, 0.4983], ["Fe", "1a", 0.6359, 0.6136, 0.8681], ["V", "1a", 0.0488, 0.0623, 0.3496], ["P", "1a", 0.0528, 0.4189, 0.0704], ["P", "1a", 0.2349, 0.8649, 0.6727], ["P", "1a", 0.4326, 0.8156, 0.1747], ["P", "1a", 0.633, 0.2516, 0.558], ["O", "1a", 0.0408, 0.843, 0.8169], ["O", "1a", 0.0701, 0.8575, 0.5119], ["O", "1a", 0.2122, 0.4093, 0.9133], ["O", "1a", 0.2067, 0.9217, 0.1802], ["O", "1a", 0.2645, 0.5791, 0.1948], ["O", "1a", 0.3947, 0.711, 0.6675], ["O", "1a", 0.4456, 0.2434, 0.4111], ["O", "1a", 0.4669, 0.0853, 0.6888], ["O", "1a", 0.5876, 0.847, 0.0138], ["O", "1a", 0.635, 0.863, 0.3223], ["O", "1a", 0.7119, 0.4522, 0.6498], ["O", "1a", 0.7916, 0.4797, 0.0418], ["O", "1a", 0.9169, 0.2149, 0.5235], ["O", "1a", 0.9868, 0.2197, 0.1615]], "relaxed_in": "r²SCAN+U (U = 2.5 eV on Fe and 1 eV on V)", "starting_structure": "a calculated one from the Materials Project"}, "ground_state": {"method": "r²SCAN+U", "program": "dft", "energy_above_hull_meV_per_atom": 10}, "notes_on_the_results": {"notes": ["By their coarse meshes of k-points, the list's energies can be several meV off.", "The lowest orders that were compared lie within 1 meV per magnetic atom of each other, so in this method the crystal would order only below about 10 K, if at all, unless other pairs of spins couple more strongly.", "The magnetic order is undecided, since the lowest states are too close to rank with confidence. One of them has opposed spins and no net moment, and the values are for another.", "This is the lowest state found from 17 collinear starts. The list's distances and energies, per Fe or V atom, are from rougher runs with fewer k-points, on the structure relaxed from parallel spins. With the full k-points, and relaxed only where that promised a gain, the best other state lies 0.1 meV per Fe or V atom higher. The list leaves out further states, from +0.2 up.", "The electrons with a U may settle in several states, and this is the lowest that a search found in this cell."]}}